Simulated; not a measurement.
{"series": "Mo on Y's site in different crystals", "what_changes": "the host, in order of its band gap", "about": "These values are gathered from the members' own records, and the series may have further members that aren't given here. A pair of members is compared in the methods that have both. The methods disagree on it if two put it in opposite orders, each by more than any stated margin, and it's otherwise too close to tell if one is within that margin. Signs are counted likewise. A percentage is null where the mean size is within the margin. Agreement between methods doesn't show that they're right.", "quantities": [{"quantity": "the donor level, at which it stops being positive, in eV below the conduction-band bottom", "methods_and_checks": ["Each member is one guest atom in a supercell at one k-point, corrected for the cell's size, and usually by a larger cell in r²SCAN, which in narrow gaps has four. With VASP its structures were searched for in PBEsol and relaxed in r²SCAN, with rVV10 where that is named. The hybrids HSE06 and DD-RSH-CAM, in our DFT code, start mainly from those and from each other's, and r²SCAN's levels are set against HSE06's band edges, so the three aren't independent. Spin–orbit coupling is left out. Where an element has several sites, members may be on different ones. A value that isn't settled is left out, and the members' own records have further doubts. On 104 measured levels r²SCAN was 14% of the gap off on average, which passed our mark. It missed on 3d metals on a site and in Ge. On 105 measured levels HSE06 was 13% of the gap off on average, which passed our mark. It missed on 3d metals on a site, on interstitials and in Ge. On 98 measured levels DD-RSH-CAM was 16% of the gap off on average, which passed our mark. It missed on 3d metals on a site, on interstitials, in Ge, on single acceptors, on interstitial hydrogen and on 3d metals. The tests of the method as it's run here weren't blind: the calculation, and our rules for which values count, were refined after results on those cases had been seen, though nothing was fitted to them. In earlier blind tests against measurement, all three passed our mark on hydrogen and missed it on single donors, and r²SCAN passed it on 3d metals and missed it on single acceptors. A level in the gap is never negative, so the tally of signs says nothing here."], "members": [{"member": "YAl3N4 (Cm)", "r²SCAN": 0.73, "HSE06": 0.84, "DD-RSH-CAM": 0.85}, {"member": "Y2O3 (Ia-3)", "r²SCAN": 2.34, "HSE06": 2.43, "DD-RSH-CAM": 3.07}, {"member": "Y3Al5O12 (Ia-3d)", "r²SCAN": 2.22, "HSE06": 2.47, "DD-RSH-CAM": 3.47}, {"member": "YOF (R-3m)", "r²SCAN": 2.2, "HSE06": 2.24, "DD-RSH-CAM": 3.12}], "agreement": {"margin": 0.05, "all methods": {"on_each_member's_sign": {"agree": 4, "disagree": 0}, "on_each_pair's_order": {"agree": 3, "disagree": 1, "too_close_to_tell": 2}}, "HSE06 against r²SCAN": {"on_each_member's_sign": {"agree": 4, "disagree": 0}, "on_each_pair's_order": {"agree": 4, "disagree": 0, "too_close_to_tell": 2}, "mean_difference": 0.123, "mean_absolute_difference_as_percent_of_the_mean_size": 6.5, "mean_absolute_difference_in_changes_between_members_as_percent_of_their_mean_size": 13.4}, "DD-RSH-CAM against r²SCAN": {"on_each_member's_sign": {"agree": 4, "disagree": 0}, "on_each_pair's_order": {"agree": 3, "disagree": 1, "too_close_to_tell": 2}, "mean_difference": 0.755, "mean_absolute_difference_as_percent_of_the_mean_size": 40.3, "mean_absolute_difference_in_changes_between_members_as_percent_of_their_mean_size": 73.8}}}, {"quantity": "the acceptor level, at which it turns negative, in eV above the valence-band top", "methods_and_checks": ["Each member is one guest atom in a supercell at one k-point, corrected for the cell's size, and usually by a larger cell in r²SCAN, which in narrow gaps has four. With VASP its structures were searched for in PBEsol and relaxed in r²SCAN, with rVV10 where that is named. The hybrids HSE06 and DD-RSH-CAM, in our DFT code, start mainly from those and from each other's, and r²SCAN's levels are set against HSE06's band edges, so the three aren't independent. Spin–orbit coupling is left out. Where an element has several sites, members may be on different ones. A value that isn't settled is left out, and the members' own records have further doubts. On 104 measured levels r²SCAN was 14% of the gap off on average, which passed our mark. It missed on 3d metals on a site and in Ge. On 105 measured levels HSE06 was 13% of the gap off on average, which passed our mark. It missed on 3d metals on a site, on interstitials and in Ge. On 98 measured levels DD-RSH-CAM was 16% of the gap off on average, which passed our mark. It missed on 3d metals on a site, on interstitials, in Ge, on single acceptors, on interstitial hydrogen and on 3d metals. The tests of the method as it's run here weren't blind: the calculation, and our rules for which values count, were refined after results on those cases had been seen, though nothing was fitted to them. In earlier blind tests against measurement, all three passed our mark on hydrogen and missed it on single donors, and r²SCAN passed it on 3d metals and missed it on single acceptors. A level in the gap is never negative, so the tally of signs says nothing here."], "members": [{"member": "YAl3N4 (Cm)", "note": "None was found in r²SCAN.", "HSE06": 3.7, "DD-RSH-CAM": 4.14}, {"member": "Y2O3 (Ia-3)", "r²SCAN": 5.43, "HSE06": 5.54, "DD-RSH-CAM": 6.67}, {"member": "Y3Al5O12 (Ia-3d)", "r²SCAN": 5.43, "HSE06": 5.26, "DD-RSH-CAM": 6.23}, {"member": "YOF (R-3m)", "r²SCAN": 4.93, "HSE06": 4.83, "DD-RSH-CAM": 5.86}], "agreement": {"margin": 0.05, "all methods": {"on_each_member's_sign": {"agree": 4, "disagree": 0}, "on_each_pair's_order": {"agree": 5, "disagree": 0, "too_close_to_tell": 1}}, "DD-RSH-CAM against HSE06": {"on_each_member's_sign": {"agree": 4, "disagree": 0}, "on_each_pair's_order": {"agree": 6, "disagree": 0}, "mean_difference": 0.893, "mean_absolute_difference_as_percent_of_the_mean_size": 18.5, "mean_absolute_difference_in_changes_between_members_as_percent_of_their_mean_size": 35.8}, "r²SCAN against HSE06": {"on_each_member's_sign": {"agree": 3, "disagree": 0}, "on_each_pair's_order": {"agree": 2, "disagree": 0, "too_close_to_tell": 1}, "mean_difference": 0.0533, "mean_absolute_difference_as_percent_of_the_mean_size": 2.4, "mean_absolute_difference_in_changes_between_members_as_percent_of_their_mean_size": 39.4}}}, {"quantity": "formation energy from the elements at 0 K, with the Fermi level in mid-gap, in eV", "methods_and_checks": ["The guest comes from its element at 0 K, and any atom that it replaces returns to its own, so no compound limits their chemical potentials. The Fermi level is in the middle of HSE06's gap, and each method has its own lowest charge there. The elements have r²SCAN's structures and magnetic orders in each method, but for weak moments and moves worth under 0.05 eV, and any change that r²SCAN found in a larger supercell is added in each. Unless it's noted otherwise, the r²SCAN and rev-vdW-DF2 values are VASP's, shifted by our DFT code's difference from it on single points in r²SCAN. The HSE06 value comes from the same code and supercells as its levels, with no dispersion forces. The rev-vdW-DF2 value comes from single points in VASP on r²SCAN's structures and spins, at each charge within 0.5 eV of the lowest in r²SCAN. HSE06's and rev-vdW-DF2's formation energies haven't been checked against measurements."], "members": [{"member": "YAl3N4 (Cm)", "note": "HSE06's value rests on elemental Mo and Y, and a hybrid is poorly suited to a metal with partly filled d bands.", "r²SCAN": 1.94, "HSE06": 2.12, "rev-vdW-DF2": 2.12}, {"member": "Y2O3 (Ia-3)", "note": "The charge in mid-gap is +1 in r²SCAN, +1 in HSE06, +2 in rev-vdW-DF2. HSE06's value rests on elemental Mo and Y, and a hybrid is poorly suited to a metal with partly filled d bands.", "r²SCAN": 5.3, "HSE06": 5.22, "rev-vdW-DF2": 5.49}, {"member": "Y3Al5O12 (Ia-3d)", "note": "HSE06's value rests on elemental Mo and Y, and a hybrid is poorly suited to a metal with partly filled d bands.", "r²SCAN": 6.36, "HSE06": 6.43, "rev-vdW-DF2": 6.43}, {"member": "YOF (R-3m)", "note": "HSE06's value rests on elemental Mo and Y, and a hybrid is poorly suited to a metal with partly filled d bands.", "r²SCAN": 6.48, "HSE06": 6.32, "rev-vdW-DF2": 6.79}], "agreement": {"margin": 0.1, "all methods": {"on_each_member's_sign": {"agree": 4, "disagree": 0}, "on_each_pair's_order": {"agree": 5, "disagree": 1}}, "HSE06 against r²SCAN": {"on_each_member's_sign": {"agree": 4, "disagree": 0}, "on_each_pair's_order": {"agree": 5, "disagree": 1}, "mean_difference": 0.0025, "mean_absolute_difference_as_percent_of_the_mean_size": 2.4, "mean_absolute_difference_in_changes_between_members_as_percent_of_their_mean_size": 8.0}, "rev-vdW-DF2 against r²SCAN": {"on_each_member's_sign": {"agree": 4, "disagree": 0}, "on_each_pair's_order": {"agree": 6, "disagree": 0}, "mean_difference": 0.187, "mean_absolute_difference_as_percent_of_the_mean_size": 3.7, "mean_absolute_difference_in_changes_between_members_as_percent_of_their_mean_size": 5.0}}}]}